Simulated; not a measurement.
{"formula": "Ba5Zn2In", "space_group": "I4/mcm", "property": "Bader charges", "method": {"name": "r²SCAN, with Bader's analysis of the density", "program": "our DFT code", "known_error": "In our tests on over 100 crystals, our DFT code's and VASP's mean charges of an element differed by 0.01 e in the median, and by about 0.3 e at most, in perchlorates, where our DFT code's match a calculation with all the electrons."}, "notes": ["Sites are numbered by element in the order of the structure's list, and are given only where an element's atoms differ by 0.05 e or more.", "A Bader charge is not an oxidation state: in a salt it's usually smaller, and in an alloy it also counts how the atoms share the space.", "Our own script averages the atoms' charges, and gives any maximum of the density on a bond between two like atoms of a non-metal or metalloid to those atoms."], "caution": "Some of these results are doubtful; see the notes after them.", "values": {"mean_charges_e": null}, "structure": {"cell": {"a": 8.721, "c": 17.96}, "sites": [["Ba", "4c", 0, 0, 0], ["Ba", "16l", 0.1851, 0.6851, 0.1452], ["Zn", "8h", 0.3995, 0.8995, 0], ["In", "4a", 0, 0, 0.25]], "relaxed_in": "r²SCAN", "starting_structure": "a calculated one from the Alexandria database"}, "ground_state": {"method": "r²SCAN", "program": "our DFT code", "energy_above_hull_meV_per_atom": 23, "magnetic_order": "ferrimagnetic"}, "notes_on_the_results": {"notes": ["A run for this analysis departs from the ground state's: a moment differs by 0.22 μB. So one of the two isn't converged, or they are in different states. For that reason its figures, which follow, don't count as the crystal's values.", "Bader charges, in e, as each element's mean: Ba +0.96, Zn −1.25 and In −2.32.", "Where an element's atoms differ, their charges by site are: Ba1 +0.89 and Ba2 +0.98.", "The atoms' regions have mean volumes, in Å³, of: Ba 38.0, Zn 41.4 and In 68.5.", "The remaining notes are on the crystal's structure and ground state.", "DFT often gives a metal weak moments that the real one lacks, so this one's may not be real.", "In its magnetic order, a distortion strains the crystal by up to 2.0% and shifts atoms by up to 0.07 Å, which is averaged out in the structure that is given."]}, "run_times": {"this_property": ["Our DFT code, r²SCAN single point with Bader charges, 2 runs (16 atoms, 128 k-points, spin-polarised): 3.5 to 5.3 min each on 16 vCPUs (AMD EPYC)."]}}